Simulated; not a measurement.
{"series": "Ions by the loss of X from Cu(C2Me2)X, in the gas", "what_changes": "the ligand X", "about": "These values are gathered from the members' own records, and the series may have further members that aren't given here. A pair of members is compared in the methods that have both. The methods disagree on it if two put it in opposite orders, each by more than any stated margin, and it's otherwise too close to tell if one is within that margin. Signs are counted likewise. A percentage is null where the mean size is within the margin. Agreement between methods doesn't show that they're right.", "quantities": [{"quantity": "the threshold at 0 K of dissociative attachment, with the electron on what is lost, in eV", "methods_and_checks": ["A threshold is the least energy that an electron has to bring for the parts at rest, with no barrier or resonance calculated, and a negative one means that the step gives out energy. Single points in PySCF, in a triple-zeta basis with diffuse functions (quadruple zeta for CCSD(T)), on ωB97X-D3(BJ) structures, with a shared spin–orbit shift and, unless the value is vertical, zero-point energy. A member may never have been made. Each ion has the lowest form that any start reached. Other isomers weren't searched for, and may lie lower. Thresholds of attachment aren't checked against measurements."], "members": [{"member": "e⁻ + CuCp(C2Me2) → Cu(C2Me2) + Cp⁻ (X = Cp)", "ωB97M-V": 1.75, "PBE0-D3(BJ)": 1.73, "r²SCAN-D4": 1.94, "B2GP-PLYP-D3(BJ)": 1.91}, {"member": "e⁻ + CuCl(C2Me2) → Cu(C2Me2) + Cl⁻ (X = Cl)", "ωB97M-V": 1.49, "PBE0-D3(BJ)": 1.48, "r²SCAN-D4": 1.6, "B2GP-PLYP-D3(BJ)": 1.58, "CCSD(T)": 1.64}, {"member": "e⁻ + Cu(acac)(C2Me2) → Cu(C2Me2) + acac⁻ (X = acac, acetylacetonato)", "ωB97M-V": 1.82, "PBE0-D3(BJ)": 1.8, "r²SCAN-D4": 2.07, "B2GP-PLYP-D3(BJ)": 2.03}], "agreement": {"margin": 0.05, "all methods": {"on_each_member's_sign": {"agree": 3, "disagree": 0}, "on_each_pair's_order": {"agree": 3, "disagree": 0}}, "PBE0-D3(BJ) against ωB97M-V": {"on_each_member's_sign": {"agree": 3, "disagree": 0}, "on_each_pair's_order": {"agree": 3, "disagree": 0}, "mean_difference": -0.0167, "mean_absolute_difference_as_percent_of_the_mean_size": 1.0, "mean_absolute_difference_in_changes_between_members_as_percent_of_their_mean_size": 3.0}, "r²SCAN-D4 against ωB97M-V": {"on_each_member's_sign": {"agree": 3, "disagree": 0}, "on_each_pair's_order": {"agree": 3, "disagree": 0}, "mean_difference": 0.183, "mean_absolute_difference_as_percent_of_the_mean_size": 10.9, "mean_absolute_difference_in_changes_between_members_as_percent_of_their_mean_size": 42.4}, "B2GP-PLYP-D3(BJ) against ωB97M-V": {"on_each_member's_sign": {"agree": 3, "disagree": 0}, "on_each_pair's_order": {"agree": 3, "disagree": 0}, "mean_difference": 0.153, "mean_absolute_difference_as_percent_of_the_mean_size": 9.1, "mean_absolute_difference_in_changes_between_members_as_percent_of_their_mean_size": 36.4}}}, {"quantity": "the threshold at 0 K of dissociative ionisation, in eV", "methods_and_checks": ["A threshold is the least energy that an electron has to bring for the parts at rest, with no barrier or resonance calculated, and a negative one means that the step gives out energy. Single points in PySCF, in a triple-zeta basis with diffuse functions (quadruple zeta for CCSD(T)), on ωB97X-D3(BJ) structures, with a shared spin–orbit shift and, unless the value is vertical, zero-point energy. A member may never have been made. Each ion has the lowest form that any start reached. Other isomers weren't searched for, and may lie lower. The check that follows covers only the members that are marked as within it. On 16 measured thresholds of dissociative ionisation (of halomethanes, three hydrides and three carbonyls), ωB97M-V is off by a mean of 0.25 eV (2.1%), which passes the limit of 3% that was set beforehand, as do its trends."], "members": [{"member": "e⁻ + CuCp(C2Me2) → Cu(C2Me2)⁺ + Cp + 2 e⁻ (X = Cp)", "ωB97M-V": 9.13, "PBE0-D3(BJ)": 9.16, "r²SCAN-D4": 9.51, "B2GP-PLYP-D3(BJ)": 9.42}, {"member": "e⁻ + CuCl(C2Me2) → Cu(C2Me2)⁺ + Cl + 2 e⁻ (X = Cl)", "ωB97M-V": 10.66, "PBE0-D3(BJ)": 10.7, "r²SCAN-D4": 11.05, "B2GP-PLYP-D3(BJ)": 10.76, "CCSD(T)": 10.84}, {"member": "e⁻ + Cu(acac)(C2Me2) → Cu(C2Me2)⁺ + acac + 2 e⁻ (X = acac, acetylacetonato)", "ωB97M-V": 10.13, "PBE0-D3(BJ)": 10.19, "r²SCAN-D4": 10.66, "B2GP-PLYP-D3(BJ)": 10.51}], "agreement": {"margin": 0.05, "all methods": {"on_each_member's_sign": {"agree": 3, "disagree": 0}, "on_each_pair's_order": {"agree": 3, "disagree": 0}}, "PBE0-D3(BJ) against ωB97M-V": {"on_each_member's_sign": {"agree": 3, "disagree": 0}, "on_each_pair's_order": {"agree": 3, "disagree": 0}, "mean_difference": 0.0433, "mean_absolute_difference_as_percent_of_the_mean_size": 0.4, "mean_absolute_difference_in_changes_between_members_as_percent_of_their_mean_size": 2.0}, "r²SCAN-D4 against ωB97M-V": {"on_each_member's_sign": {"agree": 3, "disagree": 0}, "on_each_pair's_order": {"agree": 3, "disagree": 0}, "mean_difference": 0.433, "mean_absolute_difference_as_percent_of_the_mean_size": 4.3, "mean_absolute_difference_in_changes_between_members_as_percent_of_their_mean_size": 9.8}, "B2GP-PLYP-D3(BJ) against ωB97M-V": {"on_each_member's_sign": {"agree": 3, "disagree": 0}, "on_each_pair's_order": {"agree": 3, "disagree": 0}, "mean_difference": 0.257, "mean_absolute_difference_as_percent_of_the_mean_size": 2.6, "mean_absolute_difference_in_changes_between_members_as_percent_of_their_mean_size": 18.3}}}, {"quantity": "the threshold at 0 K of dissociative attachment, with the electron on what remains, in eV", "methods_and_checks": ["A threshold is the least energy that an electron has to bring for the parts at rest, with no barrier or resonance calculated, and a negative one means that the step gives out energy. Single points in PySCF, in a triple-zeta basis with diffuse functions (quadruple zeta for CCSD(T)), on ωB97X-D3(BJ) structures, with a shared spin–orbit shift and, unless the value is vertical, zero-point energy. A member may never have been made. Each ion has the lowest form that any start reached. Other isomers weren't searched for, and may lie lower. Thresholds of attachment aren't checked against measurements."], "members": [{"member": "e⁻ + CuCp(C2Me2) → Cu(C2Me2)⁻ (as loosely held pieces) + Cp (X = Cp)", "note": "Cu(C2Me2)⁻ has 2 stretched or broken Cu–C bonds (5.42, 6.62 Å). Without the long bonds, its pieces are Cu (Hirshfeld charge -0.89) and C4H6 (Hirshfeld charge -0.11). So this value isn't comparable with an intact ion's.", "ωB97M-V": 2.7, "PBE0-D3(BJ)": 2.64, "r²SCAN-D4": 2.94, "B2GP-PLYP-D3(BJ)": 2.97}, {"member": "e⁻ + CuCl(C2Me2) → Cu(C2Me2)⁻ (as loosely held pieces) + Cl (X = Cl)", "note": "Cu(C2Me2)⁻ has 2 stretched or broken Cu–C bonds (5.42, 6.62 Å). Without the long bonds, its pieces are Cu (Hirshfeld charge -0.89) and C4H6 (Hirshfeld charge -0.11). So this value isn't comparable with an intact ion's.", "ωB97M-V": 4.23, "PBE0-D3(BJ)": 4.18, "r²SCAN-D4": 4.49, "B2GP-PLYP-D3(BJ)": 4.31, "CCSD(T)": 4.27}, {"member": "e⁻ + Cu(acac)(C2Me2) → Cu(C2Me2)⁻ (as loosely held pieces) + acac (X = acac, acetylacetonato)", "note": "Cu(C2Me2)⁻ has 2 stretched or broken Cu–C bonds (5.42, 6.62 Å). Without the long bonds, its pieces are Cu (Hirshfeld charge -0.89) and C4H6 (Hirshfeld charge -0.11). So this value isn't comparable with an intact ion's.", "ωB97M-V": 3.7, "PBE0-D3(BJ)": 3.67, "r²SCAN-D4": 4.1, "B2GP-PLYP-D3(BJ)": 4.06}], "agreement": {"margin": 0.05, "all methods": {"on_each_member's_sign": {"agree": 3, "disagree": 0}, "on_each_pair's_order": {"agree": 3, "disagree": 0}}, "PBE0-D3(BJ) against ωB97M-V": {"on_each_member's_sign": {"agree": 3, "disagree": 0}, "on_each_pair's_order": {"agree": 3, "disagree": 0}, "mean_difference": -0.0467, "mean_absolute_difference_as_percent_of_the_mean_size": 1.3, "mean_absolute_difference_in_changes_between_members_as_percent_of_their_mean_size": 2.0}, "r²SCAN-D4 against ωB97M-V": {"on_each_member's_sign": {"agree": 3, "disagree": 0}, "on_each_pair's_order": {"agree": 3, "disagree": 0}, "mean_difference": 0.3, "mean_absolute_difference_as_percent_of_the_mean_size": 8.5, "mean_absolute_difference_in_changes_between_members_as_percent_of_their_mean_size": 10.5}, "B2GP-PLYP-D3(BJ) against ωB97M-V": {"on_each_member's_sign": {"agree": 3, "disagree": 0}, "on_each_pair's_order": {"agree": 3, "disagree": 0}, "mean_difference": 0.237, "mean_absolute_difference_as_percent_of_the_mean_size": 6.7, "mean_absolute_difference_in_changes_between_members_as_percent_of_their_mean_size": 18.3}}}]}